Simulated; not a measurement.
{"formula": "Sr6Pd5O15", "space_group": "C2", "property": "band gap", "method": {"name": "HSE06, without phonons or spin–orbit coupling, but for the values that name the coupling", "program": "dft", "known_error": "We have no test on such crystals, and in our tests on nine compounds of Pd, Pt or Ir without moments, none an oxide, fluoride or chloride, HSE06 missed the measured gap by 0.3 eV on average, either way."}, "notes": ["If this gap lies between the filled and the empty d levels of Pd, excitations within that shell can absorb light far below it.", "HSE06's band edges were sought on its k-mesh, at points where the ground state's bands lie at or near their edges, and where its own levels pointed to a narrower gap. So a place that symmetry doesn't fix is usually taken from those bands, and is only rough.", "Coordinates of k are in the reciprocal axes of the conventional cell."], "structure": {"cell": {"a": 10.645, "b": 9.627, "c": 7.097, "beta": 98.26}, "sites": [["Sr", "2a", 0, 0, 0], ["Sr", "2b", 0, 0.8209, 0.5], ["Sr", "4c", 0.1719, 0.3314, 0.8392], ["Sr", "4c", 0.1874, 0.4801, 0.3458], ["Pd", "2a", 0, 0.5992, 0], ["Pd", "4c", 0.0963, 0.1616, 0.403], ["Pd", "4c", 0.2065, 0.6687, 0.7898], ["O", "2b", 0, 0.3206, 0.5], ["O", "4c", 0.0328, 0.5903, 0.7254], ["O", "4c", 0.0791, 0.0869, 0.6609], ["O", "4c", 0.1119, 0.2435, 0.1483], ["O", "4c", 0.1395, 0.8477, 0.8505], ["O", "4c", 0.1875, 0.9988, 0.3027], ["O", "4c", 0.1918, 0.5991, 0.0462], ["O", "4c", 0.2275, 0.7345, 0.5205]], "relaxed_in": "r²SCAN", "starting_structure": "a guess, made by putting other elements into another crystal's structure, and relaxing or resizing it with learned potentials"}, "values": {"band_gap_eV": 2.55, "gap_type": "direct", "valence_top_at": "near k = (0, 0, 0.2)", "conduction_bottom_at": "near k = (0, 0, 0.2)", "least_direct_gap_eV": 2.55, "band_gap_with_spin_orbit_eV": 2.51}, "ground_state": {"method": "r²SCAN", "program": "dft", "energy_above_hull_meV_per_atom": 10, "band_gap_eV": 1.26, "magnetic_order": "none"}, "notes_on_the_results": {"notes": ["The valence bands are as high at Γ, to within 0.01 eV.", "The gap with spin–orbit coupling is HSE06's, less the 0.04 eV that the coupling takes from the gap in r²SCAN on this structure."]}, "run_times": {"this_property": ["HSE06 single point with band energies (26 atoms, 50 k-points, bands at 5 k-points): 2.2 min on 16 vCPUs (AMD EPYC).", "r²SCAN+SOC single point with band energies (26 atoms, 30 k-points, with a search for the band edges over many further k-points): 1.9 min on 16 vCPUs (AMD EPYC).", "Together these used 65 vCPU-minutes.", "Of these, the runs added for a study of the band edges with spin–orbit coupling (methods run: r²SCAN+SOC) used 30 vCPU-minutes.", "A calculation may also rest on runs that weren't added for it."]}}